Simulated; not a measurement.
{"formula": "LaWN3", "space_group": "Pmc2_1", "property": "Bader charges", "method": {"name": "r²SCAN, with Bader's analysis of the density", "program": "our DFT code", "known_error": "In our tests on over 100 crystals, our DFT code's and VASP's mean charges of an element differed by 0.01 e in the median, and by about 0.3 e at most, in perchlorates, where our DFT code's match a calculation with all the electrons."}, "notes": ["Sites are numbered by element in the order of the structure's list, and are given only where an element's atoms differ by 0.05 e or more.", "A Bader charge is not an oxidation state: in a salt it's usually smaller, and in an alloy it also counts how the atoms share the space.", "Our own script averages the atoms' charges, and gives any maximum of the density on a bond between two like atoms of a non-metal or metalloid to those atoms.", "The values leave out spin–orbit coupling."], "caution": "The crystal's structure or ground state is in some doubt; see the notes after the results.", "values": {"mean_charges_e": {"La": 2.01, "W": 2.59, "N": -1.53}, "charges_of_unlike_sites_e": {"N1": -1.57, "N2": -1.52, "N3": -1.51}, "mean_basin_volumes_Å3": {"La": 18.0, "W": 9.7, "N": 12.6}}, "structure": {"cell": {"a": 3.955, "b": 5.683, "c": 5.81}, "sites": [["La", "2a", 0, 0.2394, 0], ["W", "2b", 0.5, 0.2581, 0.4957], ["N", "2a", 0, 0.252, 0.4343], ["N", "2b", 0.5, 0.0357, 0.728], ["N", "2b", 0.5, 0.4647, 0.1617]], "relaxed_in": "r²SCAN", "starting_structure": "a calculated one from the Alexandria database"}, "ground_state": {"method": "r²SCAN", "program": "our DFT code", "energy_above_hull_meV_per_atom": 12, "magnetic_order": "none"}, "notes_on_the_results": {"notes": ["The remaining notes are on the crystal's structure and ground state.", "The crystal lies 12 meV per atom above another structure of this formula, one from the Materials Project in space group R3c.", "At its size, the gap in r²SCAN is typically 20 to 40% too narrow, by our tests, and can be under half the real one."]}, "run_times": {"this_property": ["Our DFT code, r²SCAN single point with Bader charges (10 atoms, 280 k-points): 16 s on 4 vCPUs (AMD EPYC)."]}}